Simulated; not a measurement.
{"formula": "Ba2SnSbAs", "space_group": "P2_1/m", "property": "spin–orbit splittings at the band edges", "method": {"name": "r²SCAN with spin–orbit coupling", "program": "dft", "known_error": "In our tests on 11 semiconductors with no atom heavier than tellurium, r²SCAN's split-off energies were typically 5% under the measured ones (in Carrier and Wei, arXiv:cond-mat/0403409), while its gaps are usually too narrow, and its spin splittings have had only one test against measurement (Sakano et al., arXiv:1205.3005)."}, "notes": ["The bands, and so the gap, were made self-consistent with spin–orbit coupling, with no atom moved.", "The crystal has an inversion, which with time reversal keeps every level twofold, so no band's spins are split.", "Coordinates of k are in the reciprocal axes of the conventional cell."], "caution": "The crystal's structure or ground state is in some doubt; see the notes after the results.", "structure": {"cell": {"a": 7.517, "b": 4.628, "c": 11.567, "beta": 107.7}, "sites": [["Ba", "2e", 0.1732, 0.25, 0.3837], ["Ba", "2e", 0.7651, 0.25, 0.0085], ["Sn", "2e", 0.315, 0.25, 0.7782], ["Sb", "2e", 0.6734, 0.25, 0.3732], ["As", "2e", 0.9818, 0.25, 0.8183]], "relaxed_in": "r²SCAN+rVV10", "starting_structure": "a calculated one from the Alexandria database"}, "values": {"r²SCAN_gap_without_the_coupling_eV": 0.12, "r²SCAN_gap_with_the_coupling_eV": 0.09, "valence_top_at": "zone-boundary point k = (0, 0, 0.5)", "conduction_bottom_at": "zone-boundary point k = (0.5, 0, 0)", "valence_spin_splitting_meV": 0, "valence_spin_splitting_coefficient_α_eV_Å": 0, "conduction_spin_splitting_meV": 0, "conduction_spin_splitting_coefficient_α_eV_Å": 0}, "ground_state": {"method": "r²SCAN+rVV10", "program": "dft", "energy_above_hull_meV_per_atom": 58, "magnetic_order": "none"}, "notes_on_the_results": {"notes": ["Without the coupling, neither edge is a threefold level that lies clear of the other bands, so no split-off energy is given.", "The remaining notes are on the crystal's structure and ground state.", "In r²SCAN+rVV10, a gap as narrow as this crystal's is often half the real one, or less."]}, "run_times": {"this_property": ["r²SCAN single point, 2 runs (10 atoms): 10 s (24 k-points) and 20 s (96 k-points) on 4 vCPUs (AMD EPYC).", "r²SCAN single point with band energies (10 atoms, 60 k-points, bands at 92 k-points): 14 s on 16 vCPUs (AMD EPYC).", "r²SCAN single point with band energies (10 atoms, 60 k-points, bands at 10 k-points): 19 s on 4 vCPUs (AMD EPYC).", "r²SCAN+SOC single point with band energies (10 atoms, 36 k-points, with a search for the band edges over many further k-points): 17 s on 16 vCPUs (AMD EPYC).", "Together these used 12 vCPU-minutes."]}}